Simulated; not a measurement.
{"formula": "C6H8Cl2CuN2", "space_group": "C2/m", "property": "band gap", "method": {"name": "HSE06, without phonons or spin–orbit coupling", "program": "dft", "known_error": "In our tests on 44 magnetic insulators of 3d metals, HSE06 missed the measured gap, mostly an edge of absorption, by 0.7 eV on average, and was usually too wide."}, "notes": ["Whether the gap is direct is judged in the zone of the magnetic cell, which is twice as large as the crystal's primitive cell and folds its bands.", "Excitations within a partly filled d shell can absorb light far below this gap.", "The remaining notes are on the crystal's structure and ground state.", "r²SCAN binds monovalent Cu in halides too weakly against divalent Cu and the metal, by 0.3 to 0.5 eV for each Cu atom in our tests against measurement. So it makes the real CuCl, CuBr and CuI unstable, and halides with less Cu too stable.", "r²SCAN+rVV10 can choose the wrong magnetic order, or give one to a crystal that really has none."], "values": {"band_gap_eV": 3.3, "gap_type": "indirect", "least_direct_gap_eV": 3.34, "sizes_of_the_largest_moments_within_atomic_spheres_μB": {"Cu": 0.68}}, "structure": {"cell": {"a": 12.538, "b": 6.845, "c": 9.427, "beta": 105.69}, "sites": [["N", "8j", 0.0409, 0.2014, 0.3242], ["H", "8j", 0.0647, 0.3584, 0.919], ["H", "8j", 0.1199, 0.1441, 1.0138], ["H", "8j", 0.1662, 0.1813, 0.5196], ["H", "8j", 0.1804, 0.2439, 0.8814], ["Cu", "4i", 0.4574, 0, 0.6646], ["C", "8j", 0.027, 0.1031, 0.7875], ["C", "8j", 0.1019, 0.2178, 0.9077], ["C", "8j", 0.1108, 0.1007, 0.4312], ["Cl", "4i", 0.3134, 0, 0.7646], ["Cl", "4i", 0.3688, 0, 0.3742]], "relaxed_in": "r²SCAN+rVV10", "starting_structure": "a measured one from the Crystallography Open Database"}, "ground_state": {"method": "r²SCAN+rVV10", "program": "dft", "energy_above_hull_meV_per_atom": 241, "band_gap_eV": 1.45, "magnetic_order": "antiferromagnetic"}, "run_times": {"this_property": ["HSE06 single point with band energies (76 atoms, 12 k-points, bands at 8 k-points, spin-polarised): 2.3 min on 32 vCPUs (AMD EPYC)."]}}